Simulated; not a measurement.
{"formula": "YPd5Sn", "space_group": "P4/mmm", "property": "orbital make-up of the electronic states", "method": {"name": "r²SCAN, with Löwdin's projections of the states", "program": "our DFT code", "known_error": "In our tests on 61 crystals, our DFT code and VASP agreed within 0.05 eV on a centre and 1 point on a share nine times in ten, but another choice of orbitals often changes a share by 10 to 60% of itself, and typically moves a centre by 0.1 eV, or by 0.3 for an early metal's d and 0.7 for a metal's p."}, "notes": ["Our DFT code projects the states on free atoms' orbitals, made orthogonal by Löwdin's method, and our own script averages over energy, so counts and shares are approximate.", "A shell's centre is the mean energy of the middle 80% of its filled states, over all its element's atoms, and its marks are the means around their 10% and 90% points. Its count includes its share of the bonds, so a formally empty shell has one too.", "Energies are from the Fermi level, and states are counted down to −12 eV, or −17 for Y 4d, Sn 5s and Sn 5p. A shell may have gaps between its marks, so its centre is a mean and needn't be a level. Weight in a distant band can pull a mark far out, and the centre too.", "Densities of states are of both spins, and are converged to about 5%, except beside narrow peaks and in dips. Those at the Fermi level are averaged over about 0.1 eV, so beside a steep edge they take in its tail.", "The rest of the states lies in shells that aren't named, such as most elements' outer s, or in no orbital, as between the atoms. Most metals' empty p shells aren't projected on, so their neighbours' counts and shares take in part of that weight.", "The d shell of Y is wide enough to take in part of the neighbours' states, so its weight in the filled states and at the Fermi level can be too high.", "These states are calculated without spin–orbit coupling, which would split Sn 5p."], "values": {"filled_shells": {"Y 4d": {"electrons_per_atom": 2.0, "centre_eV": -2.81, "lower_mark_eV": -4.6, "upper_mark_eV": -0.6}, "Pd 4d": {"electrons_per_atom": 9.4, "centre_eV": -2.85, "lower_mark_eV": -4.3, "upper_mark_eV": -1.4}, "Sn 5s": {"electrons_per_atom": 1.3, "centre_eV": -8.05, "lower_mark_eV": -9.1, "upper_mark_eV": -2.4}, "Sn 5p": {"electrons_per_atom": 2.6, "centre_eV": -3.44, "lower_mark_eV": -5.2, "upper_mark_eV": -0.8}}, "states_at_the_fermi_level_per_eV_per_atom": 0.18, "mean_states_per_eV_per_atom_in_ranges_from_the_fermi_level": {"−1.5 to 0 eV": 0.66, "−0.3 to 0 eV": 0.21, "0 to 0.3 eV": 0.16, "0 to 1.5 eV": 0.24}, "shares_at_the_fermi_level_percent": {"Pd 4d": 22, "Sn 5p": 17, "Y 4d": 16, "Sn 5s": 6, "the rest": 39}, "states_at_the_fermi_level_per_eV_per_atom_of_its_element": {"Y 4d": 0.2, "Pd 4d": 0.056, "Sn 5s": 0.075, "Sn 5p": 0.21}}, "structure": {"cell": {"a": 4.106, "c": 7.466}, "sites": [["Y", "1a", 0, 0, 0], ["Pd", "1c", 0.5, 0.5, 0], ["Pd", "4i", 0, 0.5, 0.275], ["Sn", "1d", 0.5, 0.5, 0.5]], "relaxed_in": "r²SCAN", "starting_structure": "a calculated one from the Alexandria database"}, "ground_state": {"method": "r²SCAN", "program": "our DFT code", "energy_above_hull_meV_per_atom": 17, "magnetic_order": "none"}, "notes_on_the_results": {"notes": ["Within 1.5 eV of the Fermi level the density of states, per eV and atom and averaged over about 0.1 eV, is highest (1.34) at the lower end of that range. Within 1.5 eV of the Fermi level it is lowest (0.16) at +0.15 eV."]}, "run_times": {"this_property": ["Our DFT code, r²SCAN single point with density of states (7 atoms, 405 k-points, 2,304-point k-mesh for the density of states): 37 s on 4 vCPUs (AMD EPYC)."]}}